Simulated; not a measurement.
{"film": "amorphous In–Ga oxide (In:Ga = 1:5)", "defect": "one added Cl", "series": "Added Cl atoms in amorphous In–Ga oxide (In:Ga = 1:5), from site to site", "method": "Plane-wave PAW DFT in our DFT code, at the one k-point (¼, ¼, ¼) and at the film's own fixed lattice. r²SCAN found the structures, with the middle of a smooth cutoff at 330 eV in the searches and then at 540 eV. HSE06, DD-PBE0 and HISS are single points at those structures, at 510 eV. DD-PBE0 has 1/ε∞ = 0.298 of exact exchange, by the film's calculated ε∞, and HISS is a double range-separated hybrid. An even number of electrons was relaxed without spin, and then tested for a lower magnetic state in r²SCAN, but not in the hybrids. \"HSE06, relaxed\" is no single point, but has each structure converged again in HSE06. At each charge DFT relaxed starting structures about the site. Where a first round of those gave a form of the wanted sort, with an even number of electrons, a learned potential proposed more. The lowest form of that sort was taken, which needn't be the lowest in the cell. Where hops were searched, it then settled, step by step, into any lower minimum that it reaches with its charge kept, either over less than 0.2 eV or, if that minimum is no hop away, by a way no higher than its lowest hop. The film wasn't annealed about it. Only the ion Cl⁻ was searched, between the film's atoms or in the place of an O that it pushes out. The first starts lay within about 3.5 Å of the chosen O, and were followed wherever they relaxed to. A formation energy has the Fermi level at the same method's conduction edge, counts Cl from ½Cl₂ at rest, and has Kumagai and Oba's correction for a charge's images. The edges are from a 2×2×2 mesh through Γ. Electrons that spread over more than a quarter of the atoms are the band's, and give no value. Atoms' charges and spins, lengths and harmonic wavenumbers are r²SCAN's, the last with all but the defect's own atoms held. A free energy adds the ideal gases, those atoms' modes and an O₂'s spin states, less the chosen O's three modes for each O of the film that those atoms include or replace, and no other change in the film's vibrations or edges. To see whether the glass itself had relaxed, each of r²SCAN's forms was undone and relaxed, which can miss a gain. A form one hop away wasn't, and may include one. It's the end of a hop that was recorded, and others may end lower. In, Ga and Zn count as bonded to O, F or N within 2.65, 2.35 and 2.5 Å, and to Cl within 0.35 more. Two anions are bonded within 2.1 Å, or 2.3 with Cl. A metal's count of O leaves out an added O₂. Its bond to O is broken or made if it passes that length by 0.15 Å on both sides. Coordinates are in Å from the middle of the defect's anions, or from the O that has most of a lone hole, as are a form's distances to the chosen site and to other forms. The film's change leaves out any atom that is added or taken out, with its bonds.", "film's_making": "The film is modelled by 8 cubic, periodic and stoichiometric cells of 180 atoms, with no surface and no hydrogen of their own. A learned potential cooled each from a melt, at 10 K/ps from 1,900 to 700 K, at no pressure. r²SCAN relaxed the cells to zero pressure, though a cube keeps a shear stress of about 1 GPa, and aged them: it put a vacancy (neutral, and +2) or a proton at each O, or a hydride beside each metal atom, relaxed, undid that and relaxed again, and kept any form that was over 0.04 eV lower with no O–O or metal–metal bond. A wider search can still find lower ones. A sputtered or ALD film isn't made so, and its structure may differ.", "known_errors": "At 30 sites of ten such defects in three compositions, r²SCAN's search was repeated with up to twice the starts and other random shakes. Of their 55 forms, 51 kept their energy within 0.05 eV. The other four differed by 0.3 to 0.5 eV (20 to 35% of r²SCAN's mean gap), two each way, so a search can miss a lower form. In cells four times as large, relaxed again in r²SCAN at the lower cutoff and with no new search, 55 formation energies moved by 0.13 eV, and 39 levels by 0.12 (root mean squares; both about 9% of that gap). Those of charged added O, of two holes and of two trapped electrons moved by up to 0.5. At the same structures, 16 r²SCAN levels differed in VASP by 0.04 eV, and 47 formation energies by 0.08 (root mean squares; 3 and 6% of that gap).", "lab_check": "No energy or level of this defect in an amorphous film was compared with a measurement, so those and their trends with composition are unchecked. In crystals, the enthalpies of making ZnCl₂, GaCl₃ and InCl₃ from their metals' oxides and Cl₂, with O₂ given off, were compared with measured ones, at 298 K and with r²SCAN's harmonic modes. HSE06's were 0.06 eV off for each Cl (a root mean square; 25% of these small enthalpies), within our bar of 0.2 eV, r²SCAN's 28%, DD-PBE0's 24% and HISS's 9%. HSE06's changes between metals were off by 12% of the measured changes, within our bar of 50%. None has dispersion, which would lower these open crystals, so errors may cancel there. HSE06's gap of amorphous InGaZnO₄ is 21% under measured ones, and DD-PBE0's and HISS's are 8 to 9% over.", "cell": {"atoms": "In12 Ga60 O108", "side_Å": 13.06, "film's_density_g/cm³": 5.5}, "site": "cell 3, site 95, an O that was chosen at random, apart from its cell's others", "cell's_gap_eV": {"r²SCAN": 2.07, "HSE06": 3.22, "DD-PBE0": 4.42, "HISS": 4.27, "HSE06, relaxed": 3.26}, "calculated_static_permittivity_in_the_correction": 11.8, "charges": [{"charge": "−1", "starting_structures": "45", "it_is": "a chloride ion", "its_anions": [{"atom": "Cl", "its_metals_(and_how_many_O_each_has)": "Ga at 2.51 Å (4 O), In at 2.64 Å (4 O)", "Bader_charge_e": -0.7}], "from_the_chosen_site_Å": 3.05, "film's_change": {"furthest_move": "O by 0.65 Å", "move_over_0.5_Å": "2 O"}, "atoms_within_3.5_Å_xyz": "Cl 0.00 0.00 0.00; Ga 1.43 -1.02 -1.80; In -0.25 2.11 1.56; O 1.21 -2.40 -0.63; O -0.14 0.46 2.90; O 0.87 2.83 -0.05; O -1.42 1.71 -2.11; O -0.05 -0.92 -2.95; O -2.25 1.90 1.04; Ga 2.20 1.99 -1.05; O 2.71 0.31 -1.58; Ga 1.49 -0.40 2.98; O -3.24 -0.66 0.61; O 2.73 -0.99 1.71", "its_own_atoms'_wavenumbers_cm⁻¹": [271, 162, 130], "highest_filled_Kohn–Sham_level,_where_it's_over_the_valence_edge_and_lies_at_the_defect,_from_the_conduction_edge_eV": {"HSE06": -2.96, "DD-PBE0": -4.12, "HISS": -3.9, "HSE06, relaxed": -2.96}, "formation_energy_eV": {"r²SCAN": -0.7, "HSE06": -0.6, "DD-PBE0": -1.15, "HISS": -1.13, "HSE06, relaxed": -0.63}, "of_which_the_images'_correction_in_r²SCAN_eV": 0.14, "to_add_for_a_free_energy_eV": {"against": "1 bar of Cl₂", "100 °C": 0.33}}], "note_on_the_runs": "A run of rough relaxations has up to four, with the time of all and the steps of the longest.", "run_times": ["rough r²SCAN relaxations of a search, in our DFT code, 14 runs (180 to 181 atoms): 92 to 968 s each on 4 vCPUs (AMD EPYC, Intel Xeon).", "relaxations with a learned potential, and not DFT (181 atoms): 7 s on one shared H100.", "r²SCAN relaxation and single point, in our DFT code, 2 runs (180 to 181 atoms): 192 to 201 s each on 8 vCPUs (AMD EPYC).", "single points in HSE06, DD-PBE0, HISS, with the search for lower states, in our DFT code, 2 runs (180 to 181 atoms): 43 to 68 s each on one H100.", "HSE06 relaxation and single point, in our DFT code, 2 runs (180 to 181 atoms): 24 to 25 s each on one H100.", "r²SCAN force constants by finite differences, in our DFT code, 2 runs (180 to 181 atoms): 268 to 283 s each on 8 vCPUs (AMD EPYC).", "the molecule Cl₂ in each method, with its modes, in our DFT code (2 atoms): 158 s on 8 vCPUs (AMD EPYC).", "single points in r²SCAN, HSE06, DD-PBE0, HISS, with the search for lower states, in our DFT code (180 atoms): 137 s on one H100.", "single points in HSE06, with the search for lower states, in our DFT code (180 atoms): 44 s on one H100."]}